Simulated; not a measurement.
{"material": "amorphous SiO₂/largely crystalline HfO₂ with an oxide layer of 50% Be and 50% Cs", "family": "dipole layers between amorphous silica and largely crystalline hafnia", "design": {"dopant": "Cs", "codopant": "Be", "share": 50}, "added_cations_1e14_per_cm2": {"Be": 3.63, "Cs": 3.63}, "method": "Learned potentials made this structure. NEP89 quenched the two films, and PET-MAD relaxed them, and then, with every mass set to 25 u, melted the middle of the stack at 5000 K, held it at 3200 K for 4.5 ps, cooled it to 1400 K in 9 ps and then to 100 K, and relaxed it. r²SCAN at 500 eV (PAW, Γ point, dipole correction) then relaxed it for up to 12 steps, towards 0.12 eV/Å. Atoms tagged 0 stayed where the potentials put them, and those tagged 2 moved as one body. The undoped stacks' and crystalline oxides' values were calculated beforehand in the DFT code, with the same PAW files. A threshold shift is the vacuum step of a blank, which is the same stack with a layer of HfO₂, less this stack's.", "check_against_measurements": "This method missed its check: for six elements, differences between mean shifts were 0.32 V off, where 0.25 was allowed and predicting no change gives 0.44. That supports a large change's direction, and not its size. The other quantities are unchecked. No measured shift was compared for Be. No measured shift was compared for Cs.", "limits": "There is no silicon channel, gate metal or fixed charge, and the layer was put at the interface by hand. The potentials have no explicit long-range electrostatics. PET-MAD's energies favour large dipoles more than r²SCAN's do, so it probably exaggerates differences between layers. The slab's free faces can set its gap. The melt's height is fixed by an assumed volume for each oxide, which the added thickness mostly repeats.", "note": "This is one small glass. Its step scatters from glass to glass by 0.6 to 1.2 V, depending on the layer, so only the mean of many is a prediction. A state's shares are as the DFT code divides it among the atoms, and another division would give other shares.", "zero_of_the_shifts": "The blank only adds HfO₂ to HfO₂, which should shift nothing, yet its vacuum step lies 0.26 ± 0.05 V from that of the stack with no layer, for an unknown cause. So the zero of these shifts is unsure by about that much, and those from the blank were mostly more negative than the measured ones.", "threshold_shift_of_all_cells_V": {"mean": -1.373, "standard_error": 0.101, "cells": 124, "mean_from_the_stack_with_no_layer": -1.105}, "r2SCAN": {"vacuum_step_hafnia_less_silica_eV": -0.995, "slab_gap_eV": 3.58, "highest_filled_state_shares": {"Si": 0.06, "O": 0.94, "Hf": 0.0, "Be": 0.0, "Cs": 0.01}, "lowest_empty_state_shares": {"Si": 0.0, "O": 0.4, "Hf": 0.6, "Be": 0.0, "Cs": 0.0}, "threshold_shift_V": -0.838, "largest_force_left_eV_per_angstrom": 0.042, "dopants": {"Be": {"effective_coordination_number": 3.19, "oxygen_bond_angstrom": 1.596, "share_of_its_oxygens_on_Si": 0.25, "share_of_its_oxygens_on_Hf": 0.75}, "Cs": {"effective_coordination_number": 8.06, "oxygen_bond_angstrom": 3.287, "share_of_its_oxygens_on_Si": 0.61, "share_of_its_oxygens_on_Hf": 0.42}}, "Si_O_Si_bridges": 45, "oxygens_on_one_Si": 6, "O_O_bonds": 0}, "structure_from_the_learned_potentials": {"cell_angstrom": [10.5, 10.5, 29.0], "elements": "Si O O O O Si O Si O O O O O O O O Si O O O O Si Si O Si Si Si Si O O O O O O O O O Si O O O Si Si O O O Si O Si Si Si Si O O Si O O O O O O O Si Si O O Si Si O Si O O Hf O O O Hf O O Hf O Hf Hf Hf O O O Hf Hf Hf O O O O O O O O O O O Hf O Hf Hf O O O Hf Hf O Hf O Hf O O O O O Hf Hf O O O O O Hf O O O O Hf Hf O Hf O O O O O O O Hf Hf O O Be Be Cs O Cs O Be O Cs Cs O Be", "tags": "11111001100110100000000001110111011111111100100110011011011010110000000121211111112121121212121212212222112111111121222221222111221221112222122211111111111111", "positions_angstrom": [[1.356, 9.471, 11.158], [6.513, 4.377, 11.511], [8.247, 10.184, 12.956], [1.469, 8.085, 10.356], [4.167, 10.5, 10.416], [8.188, 0.898, 6.754], [1.486, 5.811, 5.105], [4.073, 9.889, 11.972], [0.511, 6.287, 11.951], [5.612, 6.841, 7.101], [10.018, 4.666, 8.364], [8.341, 3.426, 9.856], [9.118, 4.981, 13.09], [2.063, 1.444, 7.725], [8.663, 9.083, 10.396], [3.98, 1.221, 5.776], [5.26, 0.381, 6.347], [0.76, 6.857, 7.42], [5.217, 0.581, 7.948], [10.128, 4.132, 5.858], [8.543, 2.496, 7.08], [6.962, 6.324, 7.9], [1.515, 7.2, 6.014], [6.756, 0.891, 5.942], [4.861, 9.972, 9.056], [1.759, 6.606, 10.952], [9.716, 2.56, 10.326], [8.166, 1.284, 12.581], [9.312, 0.175, 5.78], [4.323, 0.66, 12.955], [8.604, 5.903, 10.725], [3.126, 6.417, 11.717], [3.102, 7.544, 6.228], [0.043, 9.567, 12.072], [6.613, 1.665, 12.537], [2.496, 9.651, 12.252], [6.257, 9.398, 9.626], [8.491, 3.876, 14.083], [1.524, 0.108, 10.027], [10.299, 1.714, 9.019], [6.567, 5.434, 9.199], [5.793, 4.562, 12.952], [1.259, 4.335, 5.818], [4.125, 8.691, 8.363], [1.683, 5.635, 9.648], [7.865, 5.227, 7.034], [2.407, 1.551, 6.095], [8.856, 7.632, 12.643], [9.41, 6.192, 12.084], [0.943, 5.465, 8.241], [9.067, 4.085, 7.113], [7.737, 9.16, 9.072], [5.222, 6.011, 13.182], [0.387, 9.993, 7.644], [9.001, 9.111, 11.976], [8.819, 2.315, 13.681], [1.448, 0.438, 5.399], [8.929, 1.382, 11.192], [4.696, 3.319, 13.082], [7.754, 7.709, 8.333], [0.345, 3.284, 11.127], [8.077, 10.421, 8.099], [7.538, 4.744, 10.319], [5.297, 1.824, 13.46], [0.643, 8.482, 5.461], [5.111, 9.277, 6.022], [0.287, 9.986, 6.021], [4.492, 8.036, 6.906], [2.027, 2.975, 5.361], [0.948, 0.635, 8.645], [1.867, 4.512, 7.321], [0.418, 5.834, 17.355], [8.444, 9.738, 22.357], [3.158, 3.094, 16.453], [4.563, 9.731, 23.843], [5.037, 4.118, 17.629], [9.757, 1.282, 19.667], [5.84, 3.025, 19.936], [1.081, 0.729, 18.889], [4.334, 4.436, 19.706], [8.106, 4.388, 17.993], [1.9, 6.411, 18.609], [0.609, 0.976, 23.454], [4.958, 2.232, 16.863], [7.329, 0.989, 22.073], [8.88, 9.766, 20.221], [6.062, 0.979, 18.082], [5.86, 0.984, 23.467], [2.388, 9.693, 18.378], [3.201, 6.222, 22.362], [9.17, 4.189, 15.472], [1.754, 9.724, 23.881], [0.304, 3.336, 19.381], [4.563, 6.226, 23.844], [3.347, 6.223, 20.257], [1.755, 6.221, 23.881], [0.575, 2.615, 16.861], [7.008, 6.238, 23.895], [1.758, 2.723, 23.88], [8.481, 2.768, 20.315], [4.613, 4.481, 21.879], [0.611, 7.974, 23.458], [4.609, 0.979, 21.882], [0.61, 4.474, 23.457], [1.989, 2.521, 18.214], [8.66, 8.272, 18.13], [4.566, 2.733, 23.836], [3.544, 9.801, 20.109], [7.355, 4.455, 19.74], [9.683, 7.746, 19.702], [6.013, 8.431, 18.093], [4.903, 1.016, 19.807], [5.831, 5.905, 19.664], [9.933, 4.18, 17.28], [9.856, 0.988, 21.87], [3.308, 2.612, 20.184], [9.86, 7.983, 21.874], [4.613, 7.974, 21.885], [9.813, 9.738, 23.828], [5.86, 4.484, 23.469], [8.446, 6.237, 22.362], [0.985, 8.333, 18.954], [7.331, 7.986, 22.077], [7.009, 2.735, 23.889], [7.006, 9.735, 23.886], [3.562, 1.076, 18.036], [5.02, 7.918, 19.7], [8.759, 0.81, 18.105], [2.082, 0.974, 22.066], [9.814, 6.232, 23.836], [8.442, 6.168, 20.288], [8.444, 2.738, 22.358], [3.199, 9.725, 22.364], [3.485, 7.855, 18.362], [7.416, 9.821, 18.601], [2.656, 4.482, 18.469], [9.858, 4.486, 21.873], [2.087, 7.973, 22.072], [7.331, 4.491, 22.078], [2.083, 4.474, 22.067], [6.101, 9.834, 20.179], [9.817, 2.734, 23.83], [5.862, 7.981, 23.471], [3.199, 2.726, 22.359], [0.516, 5.999, 20.021], [6.893, 4.166, 14.114], [3.544, 4.638, 16.989], [0.15, 4.559, 20.424], [3.293, 3.108, 10.169], [5.538, 1.735, 15.051], [6.823, 6.517, 16.128], [2.513, 9.035, 16.508], [3.243, 7.686, 16.744], [3.185, 6.152, 16.609], [1.67, 4.026, 13.829], [10.334, 10.392, 15.545], [4.832, 8.524, 12.224], [4.399, 7.041, 12.356]]}, "structure_after_r2SCAN": {"cell_angstrom": [10.5, 10.5, 29.0], "elements": "Si O O O O Si O Si O O O O O O O O Si O O O O Si Si O Si Si Si Si O O O O O O O O O Si O O O Si Si O O O Si O Si Si Si Si O O Si O O O O O O O Si Si O O Si Si O Si O O Hf O O O Hf O O Hf O Hf Hf Hf O O O Hf Hf Hf O O O O O O O O O O O Hf O Hf Hf O O O Hf Hf O Hf O Hf O O O O O Hf Hf O O O O O Hf O O O O Hf Hf O Hf O O O O O O O Hf Hf O O Be Be Cs O Cs O Be O Cs Cs O Be", "tags": "11111001100110100000000001110111011111111100100110011011011010110000000121211111112121121212121212212222112111111121222221222111221221112222122211111111111111", "positions_angstrom": [[1.407, 9.468, 11.153], [6.516, 4.33, 11.518], [8.307, 10.156, 12.954], [1.577, 8.088, 10.352], [4.186, 10.48, 10.436], [8.188, 0.898, 6.754], [1.486, 5.811, 5.105], [4.111, 9.855, 11.991], [0.553, 6.306, 11.939], [5.612, 6.841, 7.101], [10.018, 4.666, 8.364], [8.304, 3.399, 9.809], [9.256, 4.992, 13.208], [2.063, 1.444, 7.725], [8.671, 9.065, 10.39], [3.98, 1.221, 5.776], [5.26, 0.381, 6.347], [0.76, 6.857, 7.42], [5.217, 0.581, 7.948], [10.128, 4.132, 5.858], [8.543, 2.496, 7.08], [6.962, 6.324, 7.9], [1.515, 7.2, 6.014], [6.756, 0.891, 5.942], [4.861, 9.972, 9.056], [1.807, 6.597, 10.943], [9.688, 2.559, 10.303], [8.223, 1.257, 12.59], [9.312, 0.175, 5.78], [4.4, 0.589, 13.009], [8.628, 5.824, 10.787], [3.167, 6.365, 11.714], [3.102, 7.544, 6.228], [0.077, 9.524, 12.041], [6.668, 1.629, 12.612], [2.523, 9.673, 12.268], [6.259, 9.396, 9.621], [8.594, 3.831, 14.119], [1.535, 0.114, 10.025], [10.297, 1.71, 9.01], [6.585, 5.45, 9.216], [5.846, 4.506, 12.987], [1.259, 4.335, 5.818], [4.125, 8.691, 8.363], [1.692, 5.635, 9.64], [7.865, 5.227, 7.034], [2.407, 1.551, 6.095], [8.892, 7.602, 12.638], [9.462, 6.152, 12.119], [0.943, 5.465, 8.241], [9.067, 4.085, 7.113], [7.738, 9.158, 9.071], [5.233, 5.943, 13.216], [0.387, 9.993, 7.644], [9.034, 9.075, 11.963], [8.913, 2.288, 13.661], [1.448, 0.438, 5.399], [8.919, 1.371, 11.167], [4.758, 3.26, 13.172], [7.754, 7.709, 8.333], [0.282, 3.331, 11.098], [8.077, 10.421, 8.099], [7.535, 4.717, 10.325], [5.354, 1.76, 13.541], [0.643, 8.482, 5.461], [5.111, 9.277, 6.022], [0.287, 9.986, 6.021], [4.492, 8.036, 6.906], [2.027, 2.975, 5.361], [0.948, 0.635, 8.645], [1.867, 4.512, 7.321], [0.465, 5.501, 17.512], [8.489, 9.416, 22.526], [3.17, 2.804, 16.614], [4.608, 9.409, 24.012], [5.065, 3.773, 17.817], [9.794, 0.96, 19.834], [5.878, 2.699, 20.122], [1.107, 0.416, 19.041], [4.374, 4.12, 19.884], [8.135, 4.038, 18.146], [1.922, 6.095, 18.783], [0.654, 0.655, 23.623], [4.965, 1.929, 16.992], [7.374, 0.667, 22.243], [8.918, 9.45, 20.388], [6.072, 0.679, 18.214], [5.905, 0.662, 23.637], [2.42, 9.381, 18.532], [3.246, 5.9, 22.532], [9.213, 4.046, 15.56], [1.799, 9.402, 24.05], [0.34, 3.023, 19.542], [4.608, 5.904, 24.014], [3.392, 5.915, 20.429], [1.8, 5.9, 24.051], [0.572, 2.306, 17.006], [7.053, 5.916, 24.064], [1.803, 2.401, 24.05], [8.529, 2.457, 20.482], [4.658, 4.16, 22.049], [0.656, 7.653, 23.628], [4.654, 0.657, 22.051], [0.655, 4.153, 23.626], [1.997, 2.22, 18.361], [8.663, 7.935, 18.321], [4.611, 2.412, 24.006], [3.578, 9.469, 20.266], [7.401, 4.13, 19.9], [9.719, 7.434, 19.874], [6.006, 8.141, 18.27], [4.935, 0.722, 19.962], [5.869, 5.583, 19.821], [9.939, 3.877, 17.38], [9.901, 0.667, 22.039], [3.349, 2.286, 20.344], [9.905, 7.661, 22.044], [4.658, 7.652, 22.054], [9.858, 9.416, 23.997], [5.905, 4.162, 23.639], [8.491, 5.916, 22.532], [1.004, 8.018, 19.108], [7.376, 7.664, 22.246], [7.054, 2.414, 24.059], [7.051, 9.414, 24.056], [3.576, 0.763, 18.175], [5.03, 7.603, 19.874], [8.788, 0.494, 18.277], [2.127, 0.652, 22.235], [9.86, 5.911, 24.005], [8.499, 5.826, 20.45], [8.489, 2.417, 22.528], [3.244, 9.403, 22.533], [3.5, 7.526, 18.53], [7.44, 9.51, 18.777], [2.699, 4.174, 18.649], [9.903, 4.164, 22.043], [2.132, 7.651, 22.242], [7.376, 4.169, 22.248], [2.128, 4.152, 22.237], [6.147, 9.547, 20.354], [9.862, 2.412, 23.999], [5.907, 7.66, 23.641], [3.244, 2.404, 22.528], [0.56, 5.68, 20.2], [6.995, 4.136, 14.106], [3.579, 4.319, 17.19], [0.171, 4.239, 20.584], [3.179, 3.071, 10.338], [5.581, 1.637, 15.134], [6.818, 6.22, 16.36], [2.557, 8.71, 16.664], [3.284, 7.362, 16.92], [3.25, 5.826, 16.753], [1.886, 4.447, 14.168], [10.425, 10.2, 15.61], [4.841, 8.471, 12.232], [4.438, 6.982, 12.366]]}, "run_times": ["melt and quench of 2 cells with the learned potential PET-MAD, 64 runs (158 atoms): 2,095 to 4,221 s each on 4 vCPUs (AMD EPYC, Intel Xeon).", "r²SCAN relaxation, 125 runs (158 atoms): 93 to 1,151 s each on 16 vCPUs (AMD EPYC, Intel Xeon).", "HSE06 single point, 4 runs (158 atoms): 336 to 896 s each on 16 vCPUs (AMD EPYC, Intel Xeon)."]}